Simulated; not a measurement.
{"formula": "MnAuAl2", "space_group": "P4/mmm", "property": "relaxed structure and formation energy", "method": {"name": "r²SCAN", "program": "our DFT code", "known_error": "On magnetic metals in our tests, it missed measured formation enthalpies by 0.08 eV per atom and volumes by 2% on average. Its competing phases and elements may have used any of our builds. Put on one zero, their energies agreed within 0.13 meV per atom in nine of ten, but about one magnetic run in fifty ended in another state."}, "notes": ["A learned potential took the relaxation's first steps, and DFT finished it. No distortion of lower symmetry was looked for, except any that an order of spins or orbitals brings, so the crystal may be unstable against one.", "The values with spin–orbit coupling rest on a further run, with no atom moved and the spins started along c. All the others leave it out. In our tests on six compounds, our DFT code and VASP differed by 0.01 eV per atom on average in the coupling's effect on the formation energy.", "The hull is built from a list of measured and predicted phases of these elements, in the same method. Most of those were relaxed by a learned potential and then loosely by DFT, which in a few left the potential's cell as it was.", "In our tests the cohesive energies of 22 transition metals missed by 0.4 eV per atom on average, and a compound carries its elements' errors in proportion.", "The states at the Fermi level are averaged over about 0.1 eV.", "The formation energy is relative to antiferromagnetic δ-Mn (lower in r²SCAN than its usual form), fcc Au and fcc Al.", "Our list of phases has no other structure of this formula, so none was compared.", "r²SCAN can give a metal moments that are too large, or that the real one lacks, and can choose the wrong order."], "caution": "Some of these results are doubtful; see the notes after them.", "values": {"formation_energy_eV_per_atom": -0.299, "energy_above_hull_meV_per_atom": 118, "cohesive_energy_eV_per_atom": 3.76, "band_gap_eV": 0.0, "states_at_fermi_level_per_eV_per_atom": 0.31, "unenhanced_sommerfeld_coefficient_mJ_per_K2_per_mol_of_atoms": 0.74, "density_g_per_cm3": 8.51, "volume_Å3_per_atom": 14.92, "magnetic_order": "antiferromagnetic", "kind_of_order_is_decided_in_this_method": true, "net_moment_μB_per_formula_unit": 0.0, "formation_energy_with_spin_orbit_eV_per_atom": -0.311, "band_gap_with_spin_orbit_eV": 0.0, "states_at_fermi_level_with_spin_orbit_per_eV_per_atom": 0.31, "dimensions_of_bonding": 3, "is_polar": false, "nearest_neighbours_Å": {"Mn–Al": 2.65, "Au–Al": 2.8}, "neighbours": {"Mn": "8 Al at 2.65 Å and 4 Mn at 2.87 Å [cuboctahedron]", "Au": "8 Al at 2.80 Å and 4 Au at 2.87 Å [cuboctahedron]", "Al": "4 Mn at 2.65 Å, 4 Au at 2.80 Å and 4 Al at 2.87 Å [cuboctahedron]"}, "shortest_distances_of_other_pairs_Å": {"Mn–Au": 3.62}, "lowest_mixture_of_other_formulas": [{"formula": "AuAl2", "space_group": "Fm-3m", "share_of_atoms": 0.562, "formation_energy_eV_per_atom": -0.483, "structure_is_from": "the Materials Project"}, {"formula": "MnAl", "space_group": "P4/mmm", "share_of_atoms": 0.25, "formation_energy_eV_per_atom": -0.324, "structure_is_from": "the Materials Project"}, {"formula": "Mn2Au", "space_group": "I4/mmm", "share_of_atoms": 0.188, "formation_energy_eV_per_atom": -0.344, "structure_is_from": "the Materials Project"}], "energy_above_that_mixture_meV_per_atom": 118}, "structure": {"cell": {"a": 2.869, "c": 7.25}, "sites": [["Mn", "1a", 0, 0, 0], ["Au", "1b", 0, 0, 0.5], ["Al", "2h", 0.5, 0.5, 0.2344]], "relaxed_in": "r²SCAN", "before_relaxation": {"source": "a calculated one from the Alexandria database", "space_group": "P4/mmm", "cell": {"a": 3.084, "c": 5.971}, "sites": [["Mn", "1a", 0, 0, 0], ["Au", "1b", 0, 0, 0.5], ["Al", "2h", 0.5, 0.5, 0.2159]]}}, "notes_on_the_results": {"notes": ["The crystal's relaxation moved far from the starting structure."]}, "run_times": {"relaxation_and_ground_state": ["The learned potential PET-OMat, first guess at the structure, which DFT may not use (4 atoms): 10 s on 4 vCPUs (AMD EPYC).", "Our DFT code, r²SCAN single point, 16 runs (spin-polarised): from 7 s (4 atoms, 192 k-points) to 25 s (8 atoms, 400 k-points, light settings) on 4 vCPUs (Intel Xeon), summing to 4.0 min.", "Our DFT code, r²SCAN single point, 4 runs (spin-polarised): from 9 s (16 atoms, 192 k-points, light settings) to 25 s (16 atoms, 256 k-points, light settings) on 16 vCPUs, summing to 69 s.", "Our DFT code, r²SCAN relaxation, 2 runs (4 atoms, 648 k-points, spin-polarised): 17 s (2 steps) and 33 s (10 steps) on 4 vCPUs (Intel Xeon).", "Our DFT code, r²SCAN relaxation, 4 runs (spin-polarised): from 20 s (8 atoms, 1,734 k-points, 4 steps) to 39 s (4 atoms, 3,468 k-points, 8 steps) on 16 vCPUs (Intel Xeon), summing to 1.7 min.", "Our DFT code, r²SCAN single point (8 atoms, 400 k-points, spin-polarised, light settings): 17 s on 4 vCPUs (Intel Xeon).", "Our DFT code, r²SCAN single point with band energies (8 atoms, 1,734 k-points, bands at 198 k-points, spin-polarised): 14 s on 16 vCPUs (AMD EPYC).", "Our DFT code, r²SCAN single point with density of states (8 atoms, 162 k-points, 1,296-point k-mesh for the density of states, spin-polarised): 11 s on 16 vCPUs (Intel Xeon).", "Our DFT code, r²SCAN+SOC single point with density of states (8 atoms, 162 k-points, 1,296-point k-mesh for the density of states): 23 s on 16 vCPUs (Intel Xeon).", "Together these used 80 vCPU-minutes."]}}